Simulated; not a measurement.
{"formula": "KF", "space_group": "Fm-3m", "property": "sound speeds, the Debye temperature, and rough estimates of the thermal conductivity", "method": {"name": "Christoffel's equation for sound, starting from the crystal as relaxed in BLYP", "program": "dft", "run_in": "BLYP", "by_quantity": ["Debye temperature, longitudinal speed of sound, transverse speed of sound: BLYP, from the elastic constants"], "in_general": "The elastic constants, from strained cells in the ground state's own method, give the speeds and the Debye temperature. Cahill's model gives the conductivity of a glass, and Slack's formula a rough one for the crystal, with no scattering calculated and the anharmonicity guessed from Poisson's ratio. In our test on 51 measured crystals, with r²SCAN's elastic constants, Slack's was typically off by a factor of 2.6, either way. The ground state's own program gives the stresses. Our own scripts fit the elastic constants to them, and apply the published formulas."}, "values": {"longitudinal_sound_speed_of_a_polycrystal_in_km/s": 4.61, "shear_sound_speed_of_a_polycrystal_in_km/s": 2.66, "Debye_mean_of_the_sound_speeds_in_km/s": 2.94, "highest_sound_speed_in_any_direction_in_km/s": 4.89, "lowest_sound_speed_in_any_direction_in_km/s": 2.44, "acoustic_impedance_of_a_polycrystal_in_MRayl": 10.9, "Debye_temperature_from_the_elastic_constants_in_K": 320, "least_lattice_thermal_conductivity_at_300_K_by_Cahill's_model_in_W/(m_K)": 0.69, "lattice_thermal_conductivity_at_300_K_by_Slack's_formula_in_W/(m_K)": 7.7}, "structure": {"cell": {"a": 5.46}, "sites": [["K", "4a", 0, 0, 0], ["F", "4b", 0.5, 0.5, 0.5]], "relaxed_in": "BLYP", "starting_structure": "a measured one from the Crystallography Open Database"}, "notes_on_the_results": {"notes": ["Sound, from the elastic constants by the DFT code's BLYP: in a polycrystal 4.61 km/s lengthwise and 2.66 in shear, from a bulk modulus of 28.2 GPa, a shear modulus of 16.7 GPa and a density of 2.37 g/cm³. Its acoustic impedance is 10.9 MRayl.", "The three waves' speeds in km/s are 4.89, 2.44 and 2.44 along a. Over all directions they range from 2.44 to 4.89.", "Debye temperature: 320 K, from a mean speed of 2.94 km/s, which is over the single crystal's directions and weights the slowest waves most.", "Cahill's model gives 0.69 W/(m K) at 300 K for the conductivity that its lattice would have as a glass, which is roughly the least that it could have.", "Slack's formula gives 7.7 W/(m K) at 300 K, for 2 atoms in the primitive cell and a Grüneisen parameter of 1.51, which is only guessed from Poisson's ratio, 0.25. No scattering of phonons was calculated."]}, "run_times": {"this_calculation": ["BLYP relaxation in a fixed cell for the elastic constants, 2 runs (2 atoms, 432 k-points, 1 step): 1 s each on 4 vCPUs (Intel Xeon)."]}}